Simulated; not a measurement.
{"formula": "CdPtGeO5", "space_group": "C2/c", "property": "point defect", "of": {"defect": "Cd vacancy"}, "method": {"name": "HSE06 supercell at one k-point, with the atoms held where r²SCAN left them after a search in PBEsol, and corrected for its size", "program": "VASP 6.6.1, with our DFT code for the band gap and the permittivities, and pydefect 0.10.1 for the correction", "known_error": "This sort of defect wasn't checked systematically, but donors' levels deeper than 0.1 eV were 0.3 eV from measured ones on average, and anion vacancies' 0.5 eV; it binds localised holes less deeply than our study in r²SCAN, by up to 2 eV in the widest gaps."}, "notes": ["Charges from +2 to −2 were calculated, in a supercell of 80 atoms whose images lie 10.1 Å apart. There, at one mean-value k-point, away from Γ, VASP relaxed 30 defect structures with PBEsol, and then, with r²SCAN, the best at each charge that the defect held. A relaxation stops, often at its first step in the second functional, once it is predicted to gain under 4 meV more in the first or 8 meV in the second, and that gain is counted. One that runs out of steps may have up to 50 meV left. The size correction (after Kumagai and Oba) uses a static permittivity of 9.5 to 16.1 by axis.", "At a charge of 0 or above, the vacancy's holes can bond the anions around it in many ways. So further starting structures brought those anions together, or moved one towards the empty site. The most promising new structures, if any, were also relaxed in r²SCAN, and count where it finds them clearly lower. A still lower one isn't ruled out.", "The remaining notes are on the crystal's structure and ground state.", "The gap of an oxide of Zn, Cd, In or tetravalent Sn in r²SCAN is often half the real one."], "values": {"host_band_gap_eV": 2.36, "stable_charges": [0, -1, -2], "further_charges_may_be_stable": true, "transition_levels": [{"charges": "0/-1", "above_valence_band_eV": null, "below_conduction_band_eV": null}, {"charges": "-1/-2", "above_valence_band_eV": 1.08, "below_conduction_band_eV": 1.29}]}, "structure": {"cell": {"a": 6.69, "b": 8.858, "c": 7.206, "beta": 114.86}, "sites": [["Cd", "4e", 0, 0.3355, 0.25], ["Pt", "4a", 0, 0, 0], ["Ge", "4e", 0, 0.6848, 0.25], ["O", "4e", 0, 0.0933, 0.25], ["O", "8f", 0.1149, 0.2054, 0.6159], ["O", "8f", 0.1835, 0.4458, 0.9252]], "relaxed_in": "r²SCAN", "starting_structure": "a calculated one from the Alexandria database"}, "ground_state": {"method": "r²SCAN", "program": "our DFT code", "energy_above_hull_meV_per_atom": 38, "magnetic_order": "none"}, "notes_on_the_results": {"notes": ["VASP then ran HSE06 on three of the defect's structures and on the perfect cell, with the atoms held. Those are the states that were stable in r²SCAN or might become so, and the hybrid hasn't tested any other charge. The valence-band top is the perfect cell's highest level, moved by r²SCAN's step from its k-point to the true top, and the gap of 2.4 eV is HSE06's by our DFT code. These values leave out spin–orbit coupling, which widens the ground state's gap by 0.07 eV.", "As the Fermi level rises through the gap, the defect's charge goes from 0 to −1, then −2. (0/−1) isn't settled: at a charge of 0, a further hole may well be held like the one before it, but this method can't show by how much. (−1/−2) lies 1.08 eV above the valence-band top and 1.29 eV below the conduction-band bottom. It isn't known whether the defect can turn positive.", "Counting from the valence-band top, the study from r²SCAN's energies, in the same gap, has (0/−1) not settled; (−1/−2) at 0.93 eV. That study's energy at a charge of −1 isn't plain r²SCAN's, whose self-interaction tends to spread a carrier. The trapped hole's energy is taken from its orbital, as calculated in the same structure without that carrier.", "At a charge of −2, its 5 nearest O (at first 2.15 to 2.37 Å away) move by up to 0.3 Å outwards and 0.1 Å inwards. At a charge of −1, with one unpaired electron and 56% of the atoms' spin on one O, its 5 nearest O (at first 2.15 to 2.37 Å away) move by up to 0.3 Å outwards.", "With self-interaction taken out, the study in r²SCAN traps a hole 0.93 eV from the valence-band top, at a charge of −1. Methods can differ by half an eV or more on such a carrier, even on one structure."]}, "run_times": {"this_property": ["Our DFT code, r²SCAN single point (16 atoms, 48 k-points): 11 s on 4 vCPUs (Intel Xeon).", "Our DFT code, HSE06 single point with band energies (16 atoms, 84 k-points, bands at 4 k-points): 83 s on 16 vCPUs (AMD EPYC).", "Our DFT code, r²SCAN single point with band energies (16 atoms, 120 k-points, bands at 4 k-points): 18 s on 4 vCPUs (Intel Xeon).", "Our DFT code, r²SCAN DFPT Γ-point phonons, permittivity and Born charges with their ground state (16 atoms, 144 k-points, further k-points of its own for the field's response): 2.0 min on 16 vCPUs (AMD EPYC).", "pydefect, finite-size charge corrections, 31 runs: 2 to 6 s each on 4 vCPUs, summing to 79 s.", "Its runs, timed or not, include those on the perfect crystal, and the semilocal search for the defect's structures."]}}